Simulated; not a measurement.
{"formula": "CuInS2", "space_group": "Pna2_1", "property": "Seebeck coefficient against doping and temperature", "of": {"carriers": "holes"}, "method": {"name": "Boltzmann equation at a constant relaxation time, on HSE06's bands with spin–orbit coupling, as our own script fitted them to its levels and r²SCAN's", "program": "The DFT code and BoltzTraP2 26.3.1", "known_error": "In our tests on 16 doped crystals with gaps under 1 eV in r²SCAN, it missed 66 measured coefficients by 20 μV/K in the median, and nine in ten by under 70."}, "notes": ["BoltzTraP2 interpolated the bands from 109 k-points that symmetry leaves distinct, and misses further points near the edges by about 1 meV.", "Each mass is that of one parabolic band with as many holes and the same conductivity or Seebeck coefficient.", "The values without an axis are for grains of all orientations side by side.", "While one sign of carrier conducts, the coefficient depends on how the relaxation time changes with energy, and not on its length. The second set of values has scattering in proportion to the density of states, which in doped crystals missed measurements by more, nearly always falling short, and sometimes had the wrong sign.", "Doping only moves the Fermi level in the static crystal's bands, which is crude at 10²¹ per cm³. Phonon drag and polarons are left out, and whether the crystal can be so doped or so heated isn't calculated.", "The remaining notes are on the crystal's structure and ground state.", "r²SCAN puts Cu's and Ag's filled d levels too high, so such a compound's gap is typically 0.6 to 1.1 eV too narrow, and can close."], "caution": "Some of these results are doubtful; see the notes after them.", "structure": {"cell": {"a": 6.769, "b": 7.797, "c": 6.432}, "sites": [["Cu", "4a", 0.0839, 0.1255, 0], ["In", "4a", 0.0869, 0.624, 0.002], ["S", "4a", 0.0714, 0.1117, 0.6425], ["S", "4a", 0.0925, 0.6389, 0.6143]], "relaxed_in": "r²SCAN", "starting_structure": "a calculated one from the Open Quantum Materials Database"}, "values": {"net_doping_per_cm3": [1e+18, 1e+19, 1e+20, 1e+21], "seebeck_coefficient_microvolt_per_K": {"300 K": [558, 363, 186, 66], "600 K": [670, 473, 280, 117], "900 K": [722, 530, 334, 153]}, "seebeck_coefficient_with_scattering_by_density_of_states_microvolt_per_K": {"300 K": [458, 268, 119, 36], "600 K": [587, 391, 206, 69], "900 K": [466, 454, 263, 97]}, "seebeck_coefficient_by_axis_microvolt_per_K": {"a": {"300 K": [572, 376, 189, 64], "600 K": [672, 474, 280, 114], "900 K": [720, 527, 331, 149]}, "b": {"300 K": [537, 343, 173, 63], "600 K": [656, 458, 268, 108], "900 K": [709, 516, 321, 141]}, "c": {"300 K": [575, 379, 200, 69], "600 K": [686, 489, 295, 127], "900 K": [738, 547, 350, 168]}}, "conductivity_over_relaxation_time_1e18_per_ohm_m_s": {"300 K": [0.024, 0.24, 2.3, 21], "600 K": [0.022, 0.22, 2.2, 21], "900 K": [0.021, 0.21, 2.1, 19]}, "conductivity_over_relaxation_time_by_axis_1e18_per_ohm_m_s": {"a": {"300 K": [0.022, 0.22, 2.2, 20], "600 K": [0.021, 0.21, 2.1, 20], "900 K": [0.02, 0.2, 1.9, 18]}, "b": {"300 K": [0.031, 0.3, 2.7, 22], "600 K": [0.025, 0.25, 2.4, 21], "900 K": [0.022, 0.22, 2.1, 19]}, "c": {"300 K": [0.02, 0.2, 2.0, 22], "600 K": [0.021, 0.21, 2.1, 22], "900 K": [0.021, 0.21, 2.1, 21]}}, "undoped_seebeck_coefficient_microvolt_per_K": {"900 K": -508}, "undoped_seebeck_coefficient_with_scattering_by_density_of_states_microvolt_per_K": {"900 K": -664}, "undoped_seebeck_coefficient_by_axis_microvolt_per_K": {"a": {"900 K": -498}, "b": {"900 K": -495}, "c": {"900 K": -527}}, "undoped_conductivity_over_relaxation_time_1e18_per_ohm_m_s": {"900 K": 0.0036}, "undoped_conductivity_over_relaxation_time_by_axis_1e18_per_ohm_m_s": {"a": {"900 K": 0.0032}, "b": {"900 K": 0.0035}, "c": {"900 K": 0.004}}, "undoped_carriers_of_each_sign_per_cm3": {"900 K": 2.1e+16}, "fermi_level_below_the_valence_band_top_eV": {"300 K": [-0.09, -0.03, 0.04, 0.19], "600 K": [-0.26, -0.14, -0.01, 0.17], "900 K": [-0.45, -0.27, -0.08, 0.15]}, "conductivity_mass_in_electron_masses": {"300 K": [1.2, 1.2, 1.2, 1.3], "600 K": [1.3, 1.3, 1.3, 1.4], "900 K": [1.4, 1.4, 1.4, 1.5]}, "seebeck_mass_in_electron_masses": {"300 K": [1.6, 1.7, 1.8, 2.2], "600 K": [2.0, 2.0, 2.0, 2.2], "900 K": [2.1, 2.1, 2.1, 2.1]}, "highest_power_factor_over_relaxation_time_1e10_W_per_m_K2_s": {"300 K": 9.7, "600 K": 29, "900 K": 45}, "doping_at_that_power_factor_per_cm3": {"300 K": 5e+20, "600 K": 8e+20, "900 K": 1e+21}, "seebeck_coefficient_at_that_power_factor_microvolt_per_K": {"300 K": 94, "600 K": 131, "900 K": 156}, "with_a_coefficient_of_at_least_100_microvolt_per_K": {"highest_power_factor_over_relaxation_time_1e10_W_per_m_K2_s": {"300 K": 9.7}, "doping_at_that_power_factor_per_cm3": {"300 K": 4e+20}, "seebeck_coefficient_at_that_power_factor_microvolt_per_K": {"300 K": 101}}, "gap_of_these_bands_eV": 1.21}, "ground_state": {"method": "r²SCAN", "program": "dft", "energy_above_hull_meV_per_atom": 0, "magnetic_order": "none"}, "notes_on_the_results": {"notes": ["The bands are r²SCAN's, corrected by a fit to HSE06's own levels at 38 k-points. Near the edges the fit misses a point that is left out of it by about 4 meV, on average.", "The bands have a gap of 1.21 eV, against a gap of 0.38 eV in r²SCAN with spin–orbit coupling.", "Within 0.3 eV of their top, the valence bands have maxima at Γ (one valley) and at Γ (one valley, 0.03 eV lower).", "At 900 K and light doping, the undoped crystal's own electrons and holes shrink the second set's values, which then hang on the gap.", "The undoped values hang on the gap, and the coefficient above all on the assumption that electrons and holes have the same relaxation time. At 900 K they hold only for a perfect crystal, since a real one's defects can outnumber so few carriers. At 300 and 600 K the gap is too wide for the sums to give them.", "The highest power factor is sought among the dopings of 10¹⁷ to 10²¹ per cm³ that give the coefficient the carriers' own sign, and leave the Fermi level within 0.5 eV of the gap. At 300 K its coefficient is under 100 μV/K in size, so the carriers' own conduction of heat would leave a poor thermoelectric."]}, "run_times": {"this_property": ["r²SCAN+SOC single point with band energies, 6 runs (16 atoms, 54 k-points): from 23 s (bands at 8 k-points) to 46 s (bands at 30 k-points) on 16 vCPUs (AMD EPYC), summing to 3.4 min.", "Gaussian-process model of a hybrid's correction to the bands, 3 runs: 1 to 2 s each on 4 vCPUs (Intel Xeon), summing to 4 s.", "HSE06+SOC single point with band energies, 5 runs (16 atoms, 3×3×3 k-mesh, bands at 6 k-points, light settings): 1.9 to 4.0 min each on 32 vCPUs, summing to 12 min.", "BoltzTraP2, band interpolation and Boltzmann transport (16 atoms, 18 bands, 109 irreducible k-points): 8 s on 4 vCPUs (Intel Xeon).", "BoltzTraP2, band interpolation and search for valleys (16 atoms, 18 bands, 109 irreducible k-points): 5 s on 4 vCPUs (Intel Xeon).", "Together these used 7.6 vCPU-hours."]}}